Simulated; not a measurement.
{"formula": "Pt2ZnIn2", "space_group": "Immm", "property": "optical response and colour of a metal", "method": {"name": "r²SCAN", "program": "dft", "known_error": "In our tests on 21 metals, its reflectance near 633 nm missed the measured one by 4 percentage points in the median, but by 19 to 28 in copper, TiN and AuAl₂, and in an earlier test by 38 in VN."}, "notes": ["The spectrum is that of independent particles, without local fields or spin–orbit coupling. The free electrons' damping isn't calculated, but taken as 0.1 eV. The transitions between bands are smeared by 0.1 eV, and their lifetimes, which would smooth peaks and dips, are left out.", "The lowest plasmon is taken as the first energy at which ε₁ rises through zero with an ε₂ under 2, or under 5 if that zero is sharp. The strongest peak of energy loss can lie far higher. Over 8 eV ε₁ often grazes zero, so the plasmon can be many eV wide, and another zero could have counted. Its energy hasn't been tested against measurement."], "caution": "The crystal's structure or ground state is in some doubt; see the notes after the results.", "values": {"unscreened_plasma_energy_of_free_electrons_eV": 6.91, "least_unscreened_plasma_energy_over_polarisations_eV": 5.19, "polarisation_of_plasmon_and_onset": "along a", "lowest_plasmon_eV": 13.62, "interband_onset_eV": null, "reflectance_percent": {"450 nm": 45, "550 nm": 54, "633 nm": 60, "650 nm": 61}, "permittivity_at_633_nm": {"ε1": -6.0, "ε2": 8.4}, "interband_ε2": {"0.5 eV": 39, "0.75 eV": 26, "1 eV": 25, "1.25 eV": 15, "1.5 eV": 10, "2 eV": 7.8, "3 eV": 9.9, "5 eV": 9.1}, "plasmonic_quality_−ε1/ε2_at_633_nm": 0.71, "colour_CIELAB": {"L*": 79, "a*": 2, "b*": 9, "C*": 9}, "sunlight_absorbed_by_an_opaque_piece_percent": 34, "daylight_through_a_10_nm_film_percent": 38, "width_of_hyperbolic_range_eV": 0.0, "absorption_of_a_small_sphere_in_water_um2_per_um3": {"400 to 700 nm": 21, "700 to 1350 nm": 6.2}, "mean_interband_ε2_from_800_to_2500_nm": 22}, "structure": {"cell": {"a": 4.133, "b": 5.562, "c": 7.942}, "sites": [["Pt", "4g", 0, 0.258, 0], ["Zn", "2b", 0, 0.5, 0.5], ["In", "4i", 0, 0, 0.3054]], "relaxed_in": "r²SCAN", "starting_structure": "a calculated one from the Alexandria database"}, "ground_state": {"method": "r²SCAN", "program": "dft", "energy_above_hull_meV_per_atom": 60, "magnetic_order": "none"}, "notes_on_the_results": {"notes": ["A reflectance is a flat surface's at normal incidence, and the colour is that of its mirror reflection in daylight. They and ε are means over polarisations. The film is free-standing, and the sunlight is AM1.5G. The sphere is far smaller than the wavelength, and a value for a range is a mean over photon energy.", "The crystal is so anisotropic that the film is calculated from the whole tensor of ε, and not from its mean. The film's value is the daylight that passes through flat grains which are much wider than the wavelength, averaged over all their orientations, for unpolarised light that falls face on. A single crystal 10 nm thick would pass 32 to 42%, depending on its orientation. A film whose grains are far smaller than its thickness would pass 39%, by Bruggeman's effective medium. We haven't tested either model of the grains against a measured film, and grains of a size between them can give a value outside both.", "The free electrons' plasma energy is 6.91 eV (7.8 along a, 5.2 along b and 7.5 along c). The plasmon is given for light polarised along a, where the crystal conducts best. With the transitions between bands, the lowest plasmon lies at 13.62 eV, where that polarisation's ε₁ rises through zero and ε₂, with the free electrons' part, is 1.1.", "Up to 8 eV, the mean ε₂ of the transitions between bands has a local peak of 11 at 4.3 eV. For light polarised along a, the ε₂ of the transitions between bands is already over 1 at 0.3 eV, the lowest energy that is looked at, so no onset is given. A clear window, in which it stays under 1 just above the plasmon, is looked for only where the plasmon lies under 5 eV.", "At 633 nm, by axis, ε is −14 + 6.8i along a, 6.4 + 7.9i along b and −11 + 11i along c. Depending on the polarisation, it reflects 81% along a, 32% along b and 69% along c, a contrast of 49 points.", "The absorption of a small sphere of it in water has no strong, clear peak between 0.5 and 5 eV, but rises to 59 μm² per μm³ by 5 eV. The sphere's plasmon needs ε₁ near −3.5 and a small ε₂.", "From 1.53 eV to 4.64 eV, ε₁ is negative for one polarisation and positive for another. But to count as hyperbolic it has to be larger in size than ε₂ in both, and no such range is 0.05 eV wide. Within that stretch it comes nearest at 2.04 eV, where ε is −12 + 6.8i along a, 6.9 + 8.4i along b and −9.0 + 10i along c.", "The remaining notes are on the crystal's structure and ground state.", "Another structure of this formula, one from Alexandria in space group P-3m1, lies 28 meV per atom below the crystal."]}, "run_times": {"this_property": ["r²SCAN single point with independent-particle optics (5 atoms, 768 k-points, 384-point k-mesh for the optics, 77 bands, k·p interpolation between the k-points): 86 s on 4 vCPUs (Intel Xeon)."]}}